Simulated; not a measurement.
{"formula": "Fe2(PO4)3", "space_group": "R-3c", "property": "phonon spectrum", "method": {"name": "harmonic phonons by finite displacements in r²SCAN+U", "program": "The DFT code for the forces and phonopy 4.13 for the interpolation, with our own scripts for the force constants and sums", "known_error": "In our tests on crystals that r²SCAN makes magnetic metals, the highest optical frequency at Γ, without any longitudinal shift, was typically 4% from the measured one and at worst 19% (12 crystals), but it gave a stable ferromagnet (hcp Co) a large imaginary mode in two programs."}, "notes": ["The force constants are from frozen waves at 4 distinct wavevectors, on a superlattice that is at least 17 Å across.", "The electrons are smeared by 0.15 eV, which weakens any anomaly that comes from the Fermi surface.", "The sums over the modes are given whether or not the crystal survives to each temperature, and leave out anharmonicity, thermal expansion, the electrons' part and the spins' part.", "The k-points can move a metal's low modes far: in our tests a denser mesh raised one by half in one metal, and made a large imaginary one real in another.", "An instability that the Fermi surface causes between the calculated wavevectors could be missed, as could a weak one to a uniform strain.", "The Debye temperature is that of a Debye spectrum with the same mean frequency, and can lie far from the usual one, which rests on the sound waves.", "The dispersion's lines are in the reciprocal axes of the conventional cell, and run from Γ up to the wave that doubles the primitive cell. A point with * is interpolated, which is least sure for the lowest branches, and can make a real mode imaginary. Only the lowest and the highest modes are listed, and … stands for the rest.", "Wavevectors q are in the reciprocal axes of the conventional cell.", "The remaining notes are on the crystal's structure and ground state.", "r²SCAN+U can choose the wrong magnetic order, or give one to a crystal that really has none."], "caution": "Some of these results are doubtful; see the notes after them.", "values": {"has_imaginary_modes": null, "highest_frequency_cm-1": 1062, "optical_frequencies_at_gamma_cm-1": [67, 69, 69, 81, 81, 103, 103, 106, 121, 122, 122, 127, 127, 130, 138, 145, 145, 147, 153, 159, 159, 163, 163, 167, 177, 183, 190, 190, 195, 195, 211, 211, 212, 212, 222, 242, 242, 255, 260, 277, 277, 298, 304, 304, 308, 311, 311, 332, 332, 340, 340, 341, 343, 351, 370, 370, 370, 379, 385, 385, 408, 408, 413, 415, 417, 417, 426, 426, 428, 488, 488, 494, 499, 499, 502, 964, 964, 970, 970, 985, 985, 985, 988, 988, 990, 1002, 1004, 1004, 1011, 1011, 1016, 1016, 1028, 1028, 1029, 1029, 1035, 1046, 1062], "frequencies_at_zone_boundary_cm-1": {"q = (1/2, 0, 1/2)": [41, 41, 60, 60, 80, 80, 86, 86, 93, 93, 112, 112, 120, 120, 125, 125, 135, 135, 142, 142, 145, 145, 154, 154, 166, 166, 172, 172, 183, 183, 189, 189, 193, 193, 197, 197, 256, 256, 263, 263, 275, 275, 278, 278, 290, 290, 301, 301, 309, 309, 315, 315, 339, 339, 347, 347, 366, 366, 375, 375, 381, 381, 391, 391, 412, 412, 414, 414, 419, 419, 425, 425, 492, 492, 495, 495, 497, 497, 969, 969, 973, 973, 980, 980, 984, 984, 997, 997, 1000, 1000, 1005, 1005, 1015, 1015, 1018, 1018, 1029, 1029, 1041, 1041, 1046, 1046], "q = (0, 1/2, 1)": [44, 52, 64, 70, 72, 76, 79, 84, 85, 91, 97, 101, 104, 109, 112, 121, 128, 134, 136, 141, 151, 159, 165, 169, 169, 174, 175, 177, 180, 188, 190, 192, 196, 216, 218, 219, 224, 237, 248, 263, 265, 267, 284, 284, 293, 294, 299, 307, 312, 312, 317, 321, 334, 343, 346, 366, 367, 371, 373, 376, 378, 382, 386, 389, 396, 407, 411, 418, 419, 419, 419, 426, 487, 494, 495, 497, 500, 501, 965, 970, 971, 974, 974, 983, 987, 991, 994, 996, 996, 1003, 1004, 1010, 1013, 1016, 1017, 1019, 1024, 1026, 1037, 1044, 1048, 1051], "q = (0, 0, 3/2)": [59, 59, 68, 68, 68, 68, 93, 93, 93, 93, 106, 106, 122, 122, 122, 122, 129, 129, 141, 141, 141, 141, 171, 171, 171, 171, 172, 172, 179, 179, 187, 187, 187, 187, 190, 190, 263, 263, 276, 276, 276, 276, 289, 289, 289, 289, 300, 300, 308, 308, 308, 308, 345, 345, 362, 362, 362, 362, 368, 368, 388, 388, 392, 392, 392, 392, 417, 417, 419, 419, 419, 419, 494, 494, 494, 494, 499, 499, 968, 968, 968, 968, 985, 985, 985, 985, 993, 993, 1000, 1000, 1015, 1015, 1015, 1015, 1025, 1025, 1025, 1025, 1026, 1026, 1052, 1052]}, "dispersion_cm-1": {"(ζ, 0, 0)": {"ζ = 0": [0, 0, 0, 67, 69, 69, 81, 81, 103, 103, 106, 121, 122, 122, 127, 127, 130, 138, 145, 145, 147, 153, 159, 159, "…", 1028, 1028, 1029, 1029, 1035, 1046, 1062], "ζ = 3/4*": [47, 49, 57, 58, 72, 72, 82, 86, 95, 103, 105, 110, 116, 121, 124, "…", 1028, 1034, 1035, 1048, 1054], "ζ = 3/2": [44, 52, 64, 70, 72, 76, 79, 84, 85, 91, 97, 101, 104, 109, 112, "…", 1026, 1037, 1044, 1048, 1051]}, "(ζ, ζ, 0)": {"ζ = 0": [0, 0, 0, 67, 69, 69, 81, 81, 103, 103, 106, 121, 122, 122, 127, 127, 130, 138, 145, 145, 147, 153, 159, 159, "…", 1028, 1028, 1029, 1029, 1035, 1046, 1062], "ζ = 1/3*": [39, 45, 52, 71, 71, 74, 82, 82, 93, 99, 99, 112, 113, 117, 122, 125, "…", 1028, 1040, 1044, 1045, 1049], "ζ = 1/2": [44, 52, 64, 70, 72, 76, 79, 84, 85, 91, 97, 101, 104, 109, 112, "…", 1026, 1037, 1044, 1048, 1051]}, "(0, 0, ζ)": {"ζ = 0": [0, 0, 0, 67, 69, 69, 81, 81, 103, 103, 106, 121, 122, 122, 127, 127, 130, 138, 145, 145, 147, 153, 159, 159, "…", 1028, 1028, 1029, 1029, 1035, 1046, 1062], "ζ = 3/4*": [47, 47, 51, 68, 72, 72, 76, 76, 88, 107, 107, 112, 119, 119, 129, 129, 133, 142, 142, 142, 149, 149, 154, "…", 1027, 1027, 1028, 1028, 1032, 1047, 1059], "ζ = 3/2": [59, 59, 68, 68, 68, 68, 93, 93, 93, 93, 106, 106, 122, 122, 122, 122, 129, 129, 141, 141, 141, 141, 171, 171, 171, 171, 172, 172, 179, 179, 187, 187, 187, 187, 190, 190, 263, 263, 276, 276, 276, 276, 289, 289, 289, 289, "…", 1000, 1000, 1015, 1015, 1015, 1015, 1025, 1025, 1025, 1025, 1026, 1026, 1052, 1052]}}, "density_of_states": {"bin_width_cm-1": 100, "percent_of_modes": [10, 23, 12, 18, 13, 0, 0, 0, 0, 10, 13]}, "mean_frequency_cm-1": 433, "mean_frequency_by_element_cm-1": {"Fe": 202, "P": 517, "O": 451}, "debye_temperature_of_the_mean_frequency_K": 831, "widest_gap_cm-1": 462, "branch_groups": [{"branches": 72, "range_cm-1": [0, 428], "kinetic_energy_percent": {"O": 69, "Fe": 16, "P": 14}}, {"branches": 6, "range_cm-1": [487, 502], "kinetic_energy_percent": {"O": 60, "P": 38}}, {"branches": 24, "range_cm-1": [964, 1062], "kinetic_energy_percent": {"O": 78, "P": 22}}], "zero_point_energy_meV_per_atom": 80.5, "vibrational_free_energy_meV_per_atom": {"50 K": 80, "100 K": 78, "200 K": 68, "298 K": 51, "600 K": -34, "1000 K": -200}, "vibrational_entropy_J_per_K_mol_atoms": {"50 K": 1.7, "100 K": 5.6, "200 K": 13.4, "298 K": 19.8, "600 K": 33.8, "1000 K": 45.5}, "isochoric_heat_capacity_J_per_K_mol_atoms": {"50 K": 3.4, "100 K": 8.3, "200 K": 14.3, "298 K": 17.5, "600 K": 22.0, "1000 K": 23.7}, "isochoric_specific_heat_at_298_K_J_per_g_K": 0.752, "mean_on_site_force_constant_N_per_m": {"Fe": 164, "P": 701, "O": 304}, "rms_displacement_along_one_axis_at_298_K_Å": null, "rms_displacement_along_one_axis_at_0_K_Å": null, "rms_displacement_by_axis_at_298_K_Å": null}, "structure": {"cell": {"a": 8.688, "c": 22.51}, "sites": [["Fe", "12c", 0, 0, 0.1446], ["P", "18e", 0.2825, 0, 0.25], ["O", "36f", 0.0345, 0.2039, 0.905], ["O", "36f", 0.0341, 0.2015, 0.1948]], "relaxed_in": "r²SCAN+U (U = 2.5 eV on Fe)", "starting_structure": "a calculated one from the Alexandria database"}, "ground_state": {"method": "r²SCAN+U", "program": "dft", "energy_above_hull_meV_per_atom": 184, "magnetic_order": "ferromagnetic"}, "notes_on_the_results": {"notes": ["The mode of 41 cm⁻¹ at q = (1/2, 0, 1/2) is within the calculation's noise of zero, and so might be imaginary.", "The zone's boundary is listed only where a wave doubles the cell. The softest mode there has 69% of its kinetic energy on O, 20% on P and 10% on Fe. O moves furthest.", "A mode at Γ or on the zone's boundary is too soft, beside the calculation's noise, to be sure of its frequency or that it's real, so the displacements are unsettled and may be far off, and the sums at 50 to 200 K are less sure than the rest.", "It's calculated as a metal, without LO–TO splitting, so if the real crystal has a gap, the top of each band of modes may be too low.", "The forces are those of its calculated ferromagnetic order at 0 K.", "The remaining notes are on the crystal's structure and ground state.", "The Fe ions lie on a symmetry axis and, by a rough count from the net moment, may have their d level partly filled, and no run started from a Jahn–Teller distortion that alternates from ion to ion. So r²SCAN+U could have missed a gap that needs such a distortion, or an order of the orbitals or charges.", "The crystal comes out as a metal with its U, which suits insulators: a U favours moments, and an order of charges or orbitals that would open a gap can be missed."]}, "run_times": {"this_property": ["r²SCAN+U single point, 80 runs (spin-polarised): from 26 s (34 atoms, 128 k-points) to 4.9 min (68 atoms, 64 k-points) on 16 vCPUs, summing to 3.5 h.", "phonopy, phonon spectrum and thermal properties from given force constants (34 atoms): 3 s on 4 vCPUs (AMD EPYC).", "phonopy, phonon density of states from given force constants (34 atoms): 2 s on 4 vCPUs (AMD EPYC).", "phonopy, phonon dispersion from given force constants (34 atoms): 2 s on 4 vCPUs (AMD EPYC).", "Together these used 55 vCPU-hours."]}}